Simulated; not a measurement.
{"formula": "Li3LaY2Se6", "space_group": "C2/m", "property": "relaxed structure and formation energy", "method": {"name": "r²SCAN", "program": "dft", "known_error": "On compounds other than oxides and halides in our tests, it missed measured formation enthalpies by 0.06 eV per atom and volumes by 1.6% on average. Its competing phases and elements may have used any of our builds. Put on one zero, their energies agreed within 0.13 meV per atom in nine of ten, but about one magnetic run in fifty ended in another state."}, "notes": ["A learned potential took the relaxation's first steps, and DFT finished it. No distortion of lower symmetry was looked for, except any that an order of spins or orbitals brings, so the crystal may be unstable against one.", "The hull is built from a list of measured and predicted phases of these elements, in the same method. Most of those were relaxed by a learned potential and then loosely by DFT, which in a few left the potential's cell as it was.", "In our tests the cohesive energies of 22 transition metals missed by 0.4 eV per atom on average, and a compound carries its elements' errors in proportion.", "A label such as Li1 counts that element's sites, in the structure's order.", "Our list of phases has no other structure of this formula, so none was compared.", "The gap in r²SCAN is typically 20 to 30% too narrow, by our tests."], "values": {"formation_energy_eV_per_atom": -1.96, "energy_above_hull_meV_per_atom": 16, "cohesive_energy_eV_per_atom": 4.63, "band_gap_eV": 2.06, "gap_is_direct": false, "least_direct_gap_eV": 2.52, "density_g_per_cm3": 4.64, "volume_Å3_per_atom": 24.21, "magnetic_order": "none", "dimensions_of_bonding": 3, "is_polar": false, "nearest_neighbours_Å": {"Li–Se": 2.76, "Y–Se": 2.87, "La–Se": 2.98}, "neighbours": {"Li1": "6 Se (2 at 2.79 and 4 at 2.93 Å) [LiSe₆ octahedron, angles 85 to 95°]", "Li2": "6 Se (2 at 2.76, 2 at 2.91 and 2 at 2.97 Å) [LiSe₆ octahedron, angles 86 to 94°]", "La": "6 Se (4 at 2.98 and 2 at 2.99 Å) [LaSe₆ octahedron]", "Y": "6 Se (4 at 2.87 and 2 at 2.88 Å) [YSe₆ octahedron]", "Se1": "3 Li (1 at 2.79 and 2 at 2.97 Å), 2 Y at 2.88 Å and 1 La at 2.99 Å", "Se2": "3 Li (1 at 2.76, 1 at 2.91 and 1 at 2.93 Å), 2 Y at 2.87 Å and 1 La at 2.98 Å"}, "lowest_mixture_of_other_formulas": [{"formula": "LiYSe2", "space_group": "R-3m", "share_of_atoms": 0.667, "formation_energy_eV_per_atom": -1.961, "structure_is_from": "the Materials Project"}, {"formula": "La2Se3", "space_group": "Pnma", "share_of_atoms": 0.208, "formation_energy_eV_per_atom": -2.348, "structure_is_by_analogy": true}, {"formula": "Li2Se", "space_group": "Fm-3m", "share_of_atoms": 0.125, "formation_energy_eV_per_atom": -1.429, "structure_is_from": "the Materials Project"}], "energy_above_that_mixture_meV_per_atom": 16}, "structure": {"cell": {"a": 7.177, "b": 12.445, "c": 6.925, "beta": 110.05}, "sites": [["Li", "2a", 0, 0, 0], ["Li", "4g", 0, 0.3275, 0], ["La", "2d", 0, 0.5, 0.5], ["Y", "4h", 0, 0.1663, 0.5], ["Se", "4i", 0.2386, 0, 0.7555], ["Se", "8j", 0.2434, 0.1729, 0.2469]], "relaxed_in": "r²SCAN", "before_relaxation": {"source": "a calculated one from the Alexandria database", "space_group": "C2/m", "cell": {"a": 7.189, "b": 12.463, "c": 6.927, "beta": 110.11}, "sites": [["Li", "2a", 0, 0, 0], ["Li", "4g", 0, 0.3293, 0], ["La", "2d", 0, 0.5, 0.5], ["Y", "4h", 0, 0.1664, 0.5], ["Se", "4i", 0.2402, 0, 0.7574], ["Se", "8j", 0.2432, 0.1725, 0.2452]]}}, "notes_on_the_results": {"notes": ["Through its 6 Se, each Li shares edges with 6 Li, 2 La and 4 Y, and corners with 2 La and 4 Y. Through its 6 Se, La shares edges with 6 Li and 6 Y, and corners with 6 Li. Through its 6 Se, Y shares edges with 6 Li, 3 La and 3 Y, and corners with 6 Li.", "The formation energy is relative to bcc Li, double hcp La, hcp Y (ferromagnetic in r²SCAN, unlike the real metal; the moments lower that metal by about 40 meV per Y atom) and trigonal Se.", "No moments survive from a start with parallel spins.", "The band gap is indirect, from Γ to the zone-boundary point k = (0, 1, 0). The least direct gap lies at the zone-boundary point k = (0.5, 0.5, −0.5). Here k is in the reciprocal axes of the conventional cell."]}, "run_times": {"relaxation_and_ground_state": ["The learned potential PET-MAD, first guess at the structure, which DFT may not use (12 atoms): 12 s on 4 vCPUs (AMD EPYC).", "r²SCAN single point, 2 runs (12 atoms): 43 s (36 k-points, spin-polarised) and 45 s (135 k-points) on 4 vCPUs (Intel Xeon).", "r²SCAN relaxation (12 atoms, 36 k-points, 5 steps): 32 s on 4 vCPUs (Intel Xeon).", "r²SCAN single point with band energies (12 atoms, 36 k-points, bands at 65 k-points): 14 s on 16 vCPUs (Intel Xeon).", "r²SCAN single point with band energies, 2 runs (12 atoms, 36 k-points): 20 s (bands at 15 k-points) and 30 s (bands at 32 k-points) on 4 vCPUs (Intel Xeon).", "Together these used 16 vCPU-minutes."]}}